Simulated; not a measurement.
{"formula": "MgNiAs2O7", "space_group": "P2_1/c", "property": "relaxed structure and formation energy", "method": {"name": "r²SCAN+U (U = 2.4 eV on Ni)", "program": "dft", "known_error": "On oxides and halides with a U in our tests, it missed measured formation enthalpies by 0.03 eV per atom and volumes by 1% on average. Its competing phases and elements may have used any of our builds. Put on one zero, their energies agreed within 0.13 meV per atom in nine of ten, but about one magnetic run in fifty ended in another state."}, "notes": ["The hull is built from a list of measured and predicted phases of these elements, in the same method. Most of those were relaxed by a learned potential and then loosely by DFT, which in a few left the potential's cell as it was.", "The energies of the metals with a U, and of O₂, F₂ and Cl₂, each have a shift that is fitted to measured formation enthalpies.", "A label such as As1 counts that element's sites, in the structure's order.", "The formation energy is relative to hcp Mg, Ni's fitted energy, black As (not its usual form) and O₂'s fitted energy.", "Our list of phases has no other structure of this formula, so none was compared.", "The relaxed crystal is itself among the listed phases, one from the Materials Project.", "In our tests on oxides of divalent Mn or Ni, the gap in r²SCAN with a U was mostly too narrow, by up to 1.8 eV.", "r²SCAN+U can choose the wrong magnetic order, or give one to a crystal that really has none."], "structure": {"cell": {"a": 7.17, "b": 8.498, "c": 9.542, "beta": 114.28}, "sites": [["Mg", "4e", 0.234, 0.0686, 0.1115], ["Ni", "4e", 0.3105, 0.0648, 0.6784], ["As", "4e", 0.0501, 0.7346, 0.7357], ["As", "4e", 0.474, 0.7234, 0.037], ["O", "4e", 0.0187, 0.5941, 0.6054], ["O", "4e", 0.1486, 0.2456, 0.7143], ["O", "4e", 0.117, 0.5931, 0.1917], ["O", "4e", 0.2371, 0.6596, 0.9064], ["O", "4e", 0.3697, 0.239, 0.5537], ["O", "4e", 0.4498, 0.6029, 0.6121], ["O", "4e", 0.4757, 0.0749, 0.3376]], "relaxed_in": "r²SCAN+U (U = 2.4 eV on Ni)", "before_relaxation": {"source": "a calculated one from the Materials Project", "space_group": "P2_1/c", "cell": {"a": 7.259, "b": 8.599, "c": 9.68, "beta": 113.37}, "sites": [["Mg", "4e", 0.2309, 0.0741, 0.1058], ["Ni", "4e", 0.3169, 0.0607, 0.6854], ["As", "4e", 0.0628, 0.7277, 0.7479], ["As", "4e", 0.4758, 0.7199, 0.0401], ["O", "4e", 0.0316, 0.5985, 0.6065], ["O", "4e", 0.1436, 0.2381, 0.708], ["O", "4e", 0.1448, 0.5954, 0.2277], ["O", "4e", 0.24, 0.6429, 0.9182], ["O", "4e", 0.3669, 0.2313, 0.5526], ["O", "4e", 0.4489, 0.6026, 0.6088], ["O", "4e", 0.4687, 0.0769, 0.3271]]}}, "values": {"formation_energy_eV_per_atom": -1.767, "energy_above_hull_meV_per_atom": 14, "band_gap_eV": 3.61, "gap_is_direct": false, "least_direct_gap_eV": 3.69, "density_g_per_cm3": 4.32, "volume_Å3_per_atom": 12.05, "magnetic_order": "antiferromagnetic", "kind_of_order_is_decided_in_this_method": true, "net_moment_μB_per_formula_unit": 0.0, "dimensions_of_bonding": 3, "is_polar": false, "nearest_neighbours_Å": {"As–O": 1.65, "Ni–O": 1.97, "Mg–O": 2.06}, "neighbours": {"Mg": "6 O at 2.06 to 2.14 Å", "Ni": "5 O at 1.97 to 2.06 Å", "As1 and As2": "4 O at 1.65 to 1.75 Å [AsO₄ tetrahedron, angles 98 to 116°]", "O1": "1 As at 1.67 Å and 2 Mg at 2.06 and 2.13 Å", "O2, O5, O6 and O7": "1 As at 1.67 to 1.68 Å, 1 Ni at 1.99 to 2.06 Å and 1 Mg at 2.08 to 2.14 Å", "O3": "1 As at 1.65 Å and 1 Ni at 1.97 Å (As–O–Ni 155°)", "O4": "2 As at 1.73 and 1.75 Å (135° apart)"}, "shortest_distances_of_other_pairs_Å": {"Mg–Ni": 3.18, "Mg–Mg": 3.36}, "lowest_mixture_of_other_formulas": [{"formula": "Ni3(AsO4)2", "space_group": "Cmce", "share_of_atoms": 0.394, "formation_energy_eV_per_atom": -1.414, "structure_is_from": "the Materials Project"}, {"formula": "Mg2As2O7", "space_group": "C2/m", "share_of_atoms": 0.333, "formation_energy_eV_per_atom": -2.141, "structure_is_from": "the Materials Project"}, {"formula": "MgAs2O6", "space_group": "P-31m", "share_of_atoms": 0.273, "formation_energy_eV_per_atom": -1.869, "structure_is_by_analogy": true}], "energy_above_that_mixture_meV_per_atom": 14}, "notes_on_the_results": {"notes": ["DFT reaches this structure both by itself and after a learned potential has taken the relaxation's first steps. No distortion of lower symmetry was looked for, except any that an order of spins or orbitals brings, so the crystal may be unstable against one.", "Through its 6 O, Mg shares edges with 1 Mg and 2 Ni, and corners with 6 As. Through its 5 O, Ni shares edges with 2 Mg, and corners with 5 As. Through its 4 O, As1 shares corners with 3 Mg, 2 Ni and 1 As (As–O–As 135°). Through its 4 O, As2 shares corners with 3 Mg, 3 Ni and 1 As (As–O–As 135°).", "Occupations of the d shells' natural orbitals, out of 1 for each spin, with U = 2.4 eV on Ni: Ni, majority 1.00 × 3, 0.99 × 2 and minority 1.00 × 2, 0.99, 0.14, 0.09.", "The band gap is indirect, from a point near k = (0.37, 0.5, 0.25) to Γ. The least direct gap lies at Γ. Here k is in the reciprocal axes of the conventional cell."]}, "run_times": {"relaxation_and_ground_state": ["The learned potential PET-OMat, first guess at the structure, which DFT may not use (44 atoms): 17 s on 4 vCPUs (AMD EPYC).", "r²SCAN+U single point, 21 runs: from 9 s (44 atoms, 24 k-points, spin-polarised, light settings) to 1.9 min (44 atoms, 72 k-points, spin-polarised) on 16 vCPUs (AMD EPYC), summing to 10 min.", "r²SCAN+U relaxation, 2 runs (44 atoms, spin-polarised, 7 steps): 25 s (12 k-points) and 49 s (24 k-points) on 16 vCPUs (AMD EPYC).", "r²SCAN+U single point with band energies, 2 runs (44 atoms, 72 k-points, spin-polarised): 95 s (bands at 19 k-points) and 3.1 min (bands at 87 k-points) on 16 vCPUs (AMD EPYC).", "Together these used 4.4 vCPU-hours."]}}